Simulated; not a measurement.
{"formula": "CdTeO3", "space_group": "Pnma", "property": "relaxed structure and ground state", "method": {"name": "LAK", "program": "VASP 6.6.1", "in_general": "The crystal is relaxed with density functional theory in VASP, a plane-wave PAW code, using LAK, a meta-GGA functional, with spin. DFT starts from a learned potential's guess (PET-MAD or PET-OMat) where that lies near the starting structure, and from the starting structure too where the guess goes far. A few collinear magnetic orders are tried wherever a moment survives, and the relaxation keeps the starting symmetry unless such an order lowers it. All this is at 0 K, for perfectly ordered crystals, without zero-point energy, spin–orbit coupling, a Hubbard U or long-range dispersion forces. VASP gives the energies, forces and stresses, and our own optimiser moves the atoms and the cell, with the stress corrected for the finite cutoff."}, "values": {"volume_Å3_per_atom": 15.82, "density_g_per_cm3": 6.04, "formation_energy_eV_per_atom": -1.355, "band_gap_eV": 3.06, "least_direct_gap_eV": 3.13, "magnetic_order": "none"}, "structure": {"cell": {"a": 7.654, "b": 14.763, "c": 11.204}, "sites": [["Cd", "8d", 0.0311, 0.0019, 0.2347], ["Cd", "8d", 0.2192, 0.1333, 0.976], ["Te", "4c", 0.1864, 0.25, 0.2299], ["Te", "4c", 0.4216, 0.25, 0.7289], ["Te", "8d", 0.2039, 0.0842, 0.5017], ["O", "4c", 0.1477, 0.25, 0.851], ["O", "4c", 0.3385, 0.25, 0.097], ["O", "8d", 0.0276, 0.6512, 0.3313], ["O", "8d", 0.0539, 0.1523, 0.1712], ["O", "8d", 0.0769, 0.5928, 0.0756], ["O", "8d", 0.1409, 0.5192, 0.5914], ["O", "8d", 0.2358, 0.5098, 0.868]], "relaxed_in": "LAK", "starting_structure": "a measured one from the Crystallography Open Database", "before_relaxation": {"space_group": "Pnma", "cell": {"a": 7.458, "b": 14.522, "c": 11.046}, "sites": [["Cd", "8d", 0.0352, 0.0007, 0.2329], ["Cd", "8d", 0.2169, 0.133, 0.98], ["Te", "4c", 0.1909, 0.25, 0.2336], ["Te", "4c", 0.4254, 0.25, 0.7301], ["Te", "8d", 0.194, 0.085, 0.5002], ["O", "4c", 0.16, 0.25, 0.8448], ["O", "4c", 0.3478, 0.25, 0.0982], ["O", "8d", 0.0145, 0.6492, 0.3335], ["O", "8d", 0.0596, 0.1525, 0.1743], ["O", "8d", 0.0875, 0.5951, 0.074], ["O", "8d", 0.1376, 0.5192, 0.5932], ["O", "8d", 0.2314, 0.508, 0.8686]]}}, "measured": ["Measured at 293 K: a = 7.458 Å, b = 14.522 Å and c = 11.046 Å (Poupon et al., Dalton Transactions, 2017; COD 7041643). The relaxed volume is 5.8% larger. In the measured cell, the relaxed fractional coordinates put every atom within 0.12 Å of its measured place."], "notes_on_the_results": {"notes": ["Relaxed CdTeO₃: space group Pnma, 80 atoms in the primitive cell, 15.82 Å³ per atom, 6.04 g/cm³", "Neighbours: Cd1 has 7 O (6 at 2.29 to 2.51 and 1 at 2.99 Å). Cd2 has 7 O at 2.29 to 2.54 Å. Te1 and Te3 have 3 O at 1.88 to 1.91 Å [TeO₃ trigonal pyramid]. Te2 has 3 O (2 at 1.90 and 1 at 1.95 Å) [TeO₃ trigonal pyramid]. O1, O2, O3, O4 and O5 have 1 Te at 1.88 to 1.95 Å and 2 Cd at 2.29 to 2.54 Å. O6 has 1 Te at 1.89 Å and 3 Cd (1 at 2.36, 1 at 2.38 and 1 at 2.99 Å). O7 has 1 Te at 1.91 Å and 3 Cd (1 at 2.33, 1 at 2.35 and 1 at 2.44 Å). The shortest Cd–Cd distance is 3.45 Å.", "Formation energy: −1.355 eV per atom, from hcp Cd (space group P6_3/mmc), trigonal Te (space group P3_121) and O₂ molecules.", "Magnetism: no moments survive from a start with parallel spins.", "Band gap (LAK): 3.06 eV, indirect, from Γ to a point near k = (0.28, 0, 0). At their nearest, the two edges' k-points lie 0.23 Å⁻¹ apart. The least direct gap is 3.13 eV, at a point near k = (0.1, 0, 0). Here k is in the reciprocal axes of the conventional cell."]}, "run_times": {"this_calculation": ["The learned potential PET-MAD, first guess at the structure, which DFT may not use (80 atoms): 26 s on 4 vCPUs (AMD EPYC).", "VASP, LAK single point, 2 runs (80 atoms): 23 min (4 k-points, spin-polarised, light settings) and 33 min (16 k-points) on 16 vCPUs.", "The learned potential PET-OMat, finite-difference Hessian to precondition DFT's relaxation (80 atoms): 24 s on 4 vCPUs (AMD EPYC).", "VASP, LAK relaxation (80 atoms, 4 k-points, 8 steps): 81 min on 16 vCPUs (AMD EPYC).", "VASP, LAK single point with band energies (80 atoms, 12 k-points, bands at 73 k-points): 3.8 h on 16 vCPUs (Intel Xeon).", "Together these used 97 vCPU-hours."]}}